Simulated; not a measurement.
{"formula": "K2ThSeS2", "space_group": "C2/m", "property": "point defect", "of": {"defect": "S vacancy"}, "method": {"name": "DD-RSH-CAM supercell at one k-point, with the atoms held where r²SCAN+rVV10 left them after a search in PBEsol, and corrected for its size", "program": "VASP 6.6.1, with our DFT code for the band gap and the permittivities, and pydefect 0.10.1 for the correction", "known_error": "Seven anion vacancies' levels were 0.2 eV from measured ones on average."}, "notes": ["Charges from +2 to 0 were calculated, in a supercell of 48 atoms whose images lie 11.7 Å apart. There, at one mean-value k-point, away from Γ, VASP relaxed six defect structures with PBEsol, and then, with r²SCAN+rVV10, the best at each charge that the defect held. A relaxation stops, often at its first step in the second functional, once it is predicted to gain under 4 meV more in the first or 8 meV in the second, and that gain is counted. One that runs out of steps may have up to 50 meV left. The size correction (after Kumagai and Oba) uses a static permittivity of 7.9 to 12.6 by axis.", "The remaining notes are on the crystal's structure and ground state.", "The gap in r²SCAN+rVV10 is typically 20 to 30% too narrow, by our tests."], "caution": "Some of these results are doubtful; see the notes after them.", "values": {"host_band_gap_eV": 4.47, "stable_charges": [2, 1, 0], "further_charges_may_be_stable": true, "transition_levels": [{"charges": "+2/+1", "above_valence_band_eV": 2.77, "below_conduction_band_eV": 1.7}, {"charges": "+1/0", "above_valence_band_eV": 3.64, "below_conduction_band_eV": 0.83}]}, "structure": {"cell": {"a": 7.461, "b": 12.997, "c": 7.827, "beta": 109.2}, "sites": [["K", "2a", 0, 0, 0], ["K", "2d", 0, 0.5, 0.5], ["K", "4g", 0, 0.3378, 0], ["Th", "4h", 0, 0.1721, 0.5], ["Se", "4i", 0.2124, 0, 0.7196], ["S", "8j", 0.2424, 0.1845, 0.291]], "relaxed_in": "r²SCAN+rVV10", "starting_structure": "a calculated one, made by putting other elements into a structure from the Materials Project or the Crystallography Open Database and relaxing it with the learned potential PET-OMat"}, "ground_state": {"method": "r²SCAN+rVV10", "program": "our DFT code", "energy_above_hull_meV_per_atom": 6, "magnetic_order": "none"}, "notes_on_the_results": {"notes": ["VASP then ran DD-RSH-CAM on three of the defect's structures and on the perfect cell, with the atoms held. Those are the states that were stable in r²SCAN or might become so, and the hybrid hasn't tested any other charge. The valence-band top is the perfect cell's highest level, moved by r²SCAN's step from its k-point to the true top, and the gap of 4.5 eV is DD-RSH-CAM's by our DFT code. These values leave out spin–orbit coupling, which narrows the ground state's gap by 0.06 eV. DD-RSH-CAM's share of exact exchange falls from 100% at short range to 24% at long range, which is the inverse of the crystal's electronic permittivity, and is half way between at 0.4 Å. Where a band edge is made of f levels, DD-RSH-CAM's gap can be far too wide. In our tests of CeO₂ and ThO₂, whose f shells are empty, it is 5.0 and 7.3 eV, where HSE06 gives 3.6 and 6.1.", "As the Fermi level rises through the gap, the defect's charge goes from +2 to +1, then 0. (+2/+1) lies 2.77 eV above the valence-band top and 1.70 eV below the conduction-band bottom. (+1/0) lies 3.64 eV above the valence-band top and 0.83 eV below the conduction-band bottom. No negative state was found to be stable in the gap.", "Counting from the valence-band top, the study from r²SCAN+rVV10's energies, in HSE06's gap of 3.7 eV, has (+2/+1) at 1.97 eV; (+1/0) at 3.08 eV. That puts (+2/+1) 1.70 eV and (+1/0) 0.59 eV below HSE06's conduction-band bottom.", "At a charge of +2, its 2 nearest Th (at first 2.79 to 2.81 Å away) move about 0.35 Å outwards, and its 3 nearest K (at first 3.12 to 3.39 Å away) move by up to 0.3 Å outwards. At a charge of +1, with one unpaired electron and 61% of the atoms' spin on two Th, its 2 nearest Th (at first 2.79 to 2.81 Å away) move about 0.15 Å outwards, and its 3 nearest K (at first 3.12 to 3.39 Å away) move by up to 0.2 Å outwards and 0.1 Å inwards. At a charge of 0, its 2 nearest Th (at first 2.79 to 2.81 Å away) move by under 0.05 Å on average, and its 3 nearest K (at first 3.12 to 3.39 Å away) move by up to 0.1 Å outwards and 0.2 Å inwards.", "Much of the conduction-band bottom lies on Th, whose 5f levels r²SCAN+rVV10 misplaces, so the defect's levels are less sure than usual. No run was made at a negative charge, since the search stops where PBEsol shows no level of the defect's own for more electrons, so such a state isn't ruled out."]}, "run_times": {"this_property": ["Our DFT code, r²SCAN DFPT permittivity and Born charges with their ground state (12 atoms, 3×3×3 k-mesh, further k-points of its own for the field's response): 17 s on 16 vCPUs (Intel Xeon).", "Our DFT code, RPA@r²SCAN dielectric matrix at one q-point with its ground state (12 atoms, 3 k-points, 1,495 empty bands, 150 eV screening cutoff): 59 s on 16 vCPUs (Intel Xeon).", "Our DFT code, DD-RSH-CAM single point (12 atoms, 20 k-points): 2.0 min on 16 vCPUs (Intel Xeon).", "Our DFT code, DD-RSH-CAM's screened stand-in single point with band energies (12 atoms, 20 k-points, bands at 1 k-point): 3.1 min on 16 vCPUs (Intel Xeon).", "Our DFT code, r²SCAN single point, 2 runs (12 atoms): 9 s (3×3×3 k-mesh) and 28 s (108 k-points) on 4 vCPUs (Intel Xeon).", "Our DFT code, r²SCAN single point with band energies (12 atoms, 3×3×3 k-mesh, bands at 69 k-points): 14 s on 16 vCPUs (Intel Xeon).", "Our DFT code, r²SCAN single point with band energies, 2 runs (12 atoms): 16 s (3×3×3 k-mesh, bands at 10 k-points) and 23 s (4×4×4 k-mesh, bands at 4 k-points) on 4 vCPUs (Intel Xeon).", "Our DFT code, HSE06 single point with band energies (12 atoms, 20 k-points, bands at 1 k-point): 59 s on 16 vCPUs (Intel Xeon).", "Our DFT code, r²SCAN DFPT Γ-point phonons, permittivity and Born charges with their ground state (12 atoms, 3×3×3 k-mesh, further k-points of its own for the field's response): 19 s on 16 vCPUs (AMD EPYC).", "pydefect, finite-size charge corrections, 8 runs: 2 to 3 s each on 4 vCPUs (AMD EPYC), summing to 18 s.", "Its runs, timed or not, include those on the perfect crystal, and the semilocal search for the defect's structures."]}}